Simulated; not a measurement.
{"formula": "Cu2SnS3", "space_group": "Cc", "property": "relaxed structure and ground state", "method": {"name": "PBE", "program": "dft", "in_general": "The crystal is relaxed with density functional theory in a plane-wave PAW code, using PBE, a GGA functional, with spin. DFT starts from a learned potential's guess (PET-MAD or PET-OMat) where that lies near the starting structure, and from the starting structure too where the guess goes far. A few collinear magnetic orders are tried wherever a moment survives, and the relaxation keeps the starting symmetry unless such an order lowers it. All this is at 0 K, for perfectly ordered crystals, without zero-point energy, spin–orbit coupling, a Hubbard U or long-range dispersion forces."}, "values": {"volume_Å3_per_atom": 20.59, "density_g_per_cm3": 4.6, "formation_energy_eV_per_atom": -0.335, "band_gap_eV": 0.0, "magnetic_order": "none"}, "structure": {"cell": {"a": 6.708, "b": 11.618, "c": 6.737, "beta": 109.7}, "sites": [["Cu", "4a", 0, 0.0815, 0], ["Cu", "4a", 0.0104, 0.2472, 0.4992], ["Sn", "4a", 0.0205, 0.4075, 0.0164], ["S", "4a", 0.37, 0.0921, 0.1152], ["S", "4a", 0.3757, 0.2615, 0.6357], ["S", "4a", 0.4079, 0.4156, 0.1359]], "relaxed_in": "PBE", "starting_structure": "a measured one from the Crystallography Open Database", "before_relaxation": {"space_group": "Cc", "cell": {"a": 6.656, "b": 11.525, "c": 6.658, "beta": 109.51}, "sites": [["Cu", "4a", 0, 0.0832, 0], ["Cu", "4a", 0.0045, 0.2475, 0.4996], ["Sn", "4a", 0.007, 0.4147, 0.0023], ["S", "4a", 0.3563, 0.0905, 0.0967], ["S", "4a", 0.3751, 0.2679, 0.6327], ["S", "4a", 0.4043, 0.4104, 0.1094]]}}, "measured": ["Measured at an unlisted temperature: a = 6.656 Å, b = 11.525 Å, c = 6.658 Å and β = 109.51° (Kumar et al., Journal of Materials Chemistry A, 2021; COD 7246217). The relaxed volume is 2.7% larger. In the measured cell, the relaxed fractional coordinates put every atom within 0.13 Å of its measured place."], "notes_on_the_results": {"notes": ["Relaxed Cu₂SnS₃: space group Cc, 12 atoms in the primitive cell, 20.59 Å³ per atom, 4.60 g/cm³", "Neighbours: Cu1 has 4 S (1 at 2.31, 2 at 2.32 and 1 at 2.34 Å) [CuS₄ tetrahedron, angles 103 to 115°]. Cu2 has 4 S (3 at 2.31 and 1 at 2.34 Å) [CuS₄ tetrahedron, angles 108 to 114°]. Sn has 4 S (1 at 2.44, 1 at 2.45 and 2 at 2.55 Å) [SnS₄ tetrahedron, angles 103 to 115°]. S1 has 2 Cu at 2.34 Å and 2 Sn at 2.55 Å. S2 has 3 Cu (2 at 2.31 and 1 at 2.32 Å) and 1 Sn at 2.44 Å. S3 has 3 Cu (2 at 2.31 and 1 at 2.32 Å) and 1 Sn at 2.45 Å. The shortest Cu–Sn distance is 3.73 Å, Cu–Cu 3.82 Å and Sn–Sn 4.00 Å.", "Formation energy: −0.335 eV per atom, from fcc Cu (space group Fm-3m), grey Sn (space group Fd-3m) and orthorhombic S₈ (space group Fddd).", "Magnetism: no moments. No lower state came from starting with parallel spins.", "Band gap (PBE): none, or under 0.05 eV, as the valence and conduction bands touch or nearly do. They are at most 0.02 eV apart, and the search goes no further. The density of states at the Fermi level, averaged over about 0.1 eV, is 0.03 per eV per atom."]}, "run_times": {"this_calculation": ["PBE single point, 4 runs (12 atoms): from 11 s (135 k-points, light settings) to 22 s (135 k-points, spin-polarised, light settings) on 4 vCPUs (AMD EPYC), summing to 65 s.", "PBE single point (12 atoms, 448 k-points): 29 s on 16 vCPUs (Intel Xeon).", "PBE relaxation (12 atoms, 180 k-points, 6 steps): 37 s on 16 vCPUs (Intel Xeon).", "PBE single point with band energies (12 atoms, 192 k-points, bands at 273 k-points): 29 s on 16 vCPUs (AMD EPYC).", "PBE single point with band energies, 2 runs (12 atoms, 192 k-points): 21 s (bands at 35 k-points) and 22 s (bands at 30 k-points) on 4 vCPUs (AMD EPYC).", "Together these used 33 vCPU-minutes."]}}